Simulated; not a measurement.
{"formula": "LiPaBr5", "space_group": "C2/c", "property": "magnetic ground state among collinear orders", "method": {"name": "r²SCAN+rVV10", "program": "dft", "known_error": "On compounds of Ce, Yb and the actinides in our tests, it told rightly whether a magnet has a net moment or is an antiferromagnet in 29 of 41, and gave moments to 30 of 43 that have no magnetic order. Its competing phases and elements may have used any of our builds. Put on one zero, their energies agreed within 0.13 meV per atom in nine of ten, but about one magnetic run in fifty ended in another state."}, "notes": ["The moments are spins alone, and a site's is that within a sphere whose radius is about 0.4 of its atom's shortest bond.", "The values with spin–orbit coupling rest on a further run, with no atom moved and the spins started along c. All the others leave it out.", "Few compounds of Pa have been made, so a missing competing phase is likelier than usual.", "A partly filled 5f shell has several states in r²SCAN, and a calculation can end in one that is up to 0.1 eV per atom above the lowest, with another gap and another ranking of the magnetic orders.", "The moments on protactinium are the spins alone, without the orbital moment, which opposes the spin and is usually as large or larger. The real moments on protactinium, and their order, may be quite different, or they may vanish.", "r²SCAN puts the filled 5f levels of protactinium too high and the empty ones too low, so the real gap may be much wider than r²SCAN's, as it was by 1.5 to 2 eV in our tests of three dioxides.", "With spin–orbit coupling a gap in r²SCAN+rVV10 is usually too narrow, so it needn't be nearer the real one than the gap without."], "caution": "Some of these results are doubtful; see the notes after them.", "values": {"magnetic_order": "antiferromagnetic", "kind_of_order_is_decided_in_this_method": true, "net_moment_μB_per_formula_unit": 0.0, "site_moments_μB": {"Pa": [0.97, -0.97]}, "with_spin_orbit": {"sizes_of_spin_moments_μB": {"Pa": 0.89}}, "without_it_on_the_same_k_points": {"sizes_of_spin_moments_μB": {"Pa": 0.97}}, "list_of_orders": [{"order": "the ground state's order (spins opposed in all of the Pa–Pa pairs at 5.57 Å and half at 7.18 Å)", "energy_meV_per_magnetic_atom": -0.7}, {"order": "spins opposed in half of the Pa–Pa pairs at 5.57 Å and 1/4 at 7.18 Å", "energy_meV_per_magnetic_atom": -0.4}, {"order": "spins opposed in half of the Pa–Pa pairs at 5.57 Å and half at 7.18 Å", "energy_meV_per_magnetic_atom": -0.4}, {"order": "spins opposed in half of the Pa–Pa pairs at 5.57 Å and 3/4 at 7.18 Å", "energy_meV_per_magnetic_atom": -0.4}, {"order": "parallel spins", "energy_meV_per_magnetic_atom": 0}]}, "structure": {"cell": {"a": 10.777, "b": 9.48, "c": 10.776, "beta": 117.74}, "sites": [["Li", "4e", 0, 0.1416, 0.25], ["Pa", "4c", 0.25, 0.25, 0], ["Br", "4e", 0, 0.6734, 0.25], ["Br", "8f", 0.1153, 0.3163, 0.1567], ["Br", "8f", 0.1713, 0.0309, 0.4786]], "relaxed_in": "r²SCAN+rVV10", "starting_structure": "a calculated one from the Alexandria database"}, "ground_state": {"method": "r²SCAN+rVV10", "program": "dft", "energy_above_hull_meV_per_atom": 70}, "notes_on_the_results": {"notes": ["By their coarse meshes of k-points, the list's energies can be several meV off.", "The lowest orders that were compared lie within 1 meV per magnetic atom of each other, so in this method the crystal would order only below about 10 K, if at all, unless other pairs of spins couple more strongly.", "Spins are opposed in all of the Pa–Pa pairs at 5.57 Å and in half at 7.18 Å. The spins form alternating (001) layers, 4.8 Å apart. The pairs that Br bridges at over 140° are Pa–Br–Pa at 5.57 Å (151°), all opposed.", "This is the lowest state found from 13 collinear starts. The list's distances and energies, per Pa, are from rougher runs with fewer k-points, on the structure relaxed from parallel spins. With the full k-points, and relaxed only where that promised a gain, this state lies 0.7 meV per Pa below parallel spins. Relaxing this order promised next to no gain, so its structure is the one to which the parallel start relaxed. The list leaves out further states, from 0.0 up."]}}